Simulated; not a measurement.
{"formula": "Mg3Ta2O8", "space_group": "C2/c", "property": "dielectric response", "method": {"name": "r²SCAN perturbation theory, at 0 K", "program": "dft", "known_error": "In our tests against measurements, in r²SCAN, electronic permittivities under 5, in transition metals' compounds, were typically 10% off (4 crystals), and static ones under 20 were 4% off (85, mostly measured at room temperature)."}, "notes": ["The indices and the reflectance, at normal incidence, hold well below the gap and above the vibrations, and the polarisability is by Clausius and Mossotti's relation. A single permittivity is a mean over directions, and the single index and the reflectance follow from the mean electronic permittivity. The principal indices are listed lowest first, and the birefringence is their spread.", "Tensors have x along a and y in the plane of a and b, and a Born tensor is that of the atom at its site's listed position, with a row for each direction of the field. An element's sites are numbered in the structure's order.", "The listed frequencies are harmonic, at Γ and transverse, with each degenerate set given once. Stability away from Γ wasn't calculated.", "The values leave out spin–orbit coupling.", "The remaining notes are on the crystal's structure and ground state.", "In a wide-gap oxide of Ti, V, Nb, Ta, Mo or W, the gap in r²SCAN is typically 0 to 15% below the measured edge of absorption, by our tests."], "values": {"static_permittivity": 11.2, "electronic_permittivity": 3.46, "ionic_permittivity": 7.75, "refractive_index": 1.86, "principal_refractive_indices": [1.814, 1.859, 1.909], "birefringence": 0.094, "reflectance_below_the_gap": 0.091, "electronic_polarisability_Å3_per_formula_unit": 17.2, "static_permittivity_tensor": [[10.9, 0, -3.0], [0, 10.9, 0], [-3.0, 0, 11.9]], "electronic_permittivity_tensor": [[3.43, 0, -0.17], [0, 3.46, 0], [-0.17, 0, 3.51]], "born_charges_e": [{"site": "Mg1", "mean": 2.25, "tensor": [[2.38, 0, 0.19], [0, 2.08, 0], [-0.13, 0, 2.31]]}, {"site": "Mg2", "mean": 2.24, "tensor": [[2.26, 0.13, -0.04], [0.09, 2.41, 0.27], [0.18, 0.05, 2.04]]}, {"site": "Ta", "mean": 5.34, "tensor": [[5.27, 0.05, -0.71], [0.12, 5.28, 0.4], [-0.8, 0.62, 5.48]]}, {"site": "O1", "mean": -2.22, "tensor": [[-1.2, 0.13, 0.15], [0.3, -2.6, 0.54], [0.11, 0.61, -2.84]]}, {"site": "O2", "mean": -2.14, "tensor": [[-1.51, -0.19, 0.11], [0.08, -3.57, 0.74], [0.01, 0.45, -1.34]]}, {"site": "O3", "mean": -2.25, "tensor": [[-2.5, 0.02, 0.59], [-0.07, -1.16, 0.03], [0.67, 0.11, -3.08]]}, {"site": "O4", "mean": -2.1, "tensor": [[-3.49, 0.16, -0.2], [-0.11, -1.4, -0.1], [-0.1, -0.24, -1.41]]}], "infrared_active_frequencies_cm-1": [74, 85, 134, 138, 157, 170, 189, 219, 237, 266, 289, 293, 302, 323, 330, 330, 353, 375, 389, 432, 438, 498, 499, 504, 530, 530, 538, 541, 541, 600, 608, 663, 673, 713, 787, 808], "permittivity_that_each_adds": [0.07, 0.0, 0.0, 0.23, 0.1, 0.43, 0.33, 0.36, 0.52, 0.86, 0.05, 0.27, 0.37, 0.79, 0.08, 0.14, 0.18, 0.0, 0.06, 0.01, 0.61, 0.02, 0.45, 0.24, 0.21, 0.33, 0.11, 0.19, 0.15, 0.12, 0.04, 0.15, 0.21, 0.02, 0.03, 0.01], "other_optical_frequencies_cm-1": [83, 92, 109, 120, 126, 141, 155, 174, 187, 197, 203, 237, 239, 269, 274, 296, 335, 365, 376, 397, 397, 416, 422, 454, 458, 505, 510, 518, 526, 536, 549, 640, 670, 679, 685, 710, 737, 828, 838], "highest_polar_longitudinal_frequency_cm-1": 841}, "structure": {"cell": {"a": 8.895, "b": 8.407, "c": 9.479, "beta": 115.39}, "sites": [["Mg", "4e", 0, 0.2439, 0.25], ["Mg", "8f", 0.1576, 0.4708, 0.9941], ["Ta", "8f", 0.0821, 0.1421, 0.6271], ["O", "8f", 0.0358, 0.1002, 0.105], ["O", "8f", 0.0579, 0.3624, 0.582], ["O", "8f", 0.1488, 0.1423, 0.8548], ["O", "8f", 0.1966, 0.383, 0.3506]], "relaxed_in": "r²SCAN", "starting_structure": "a guess, made by putting other elements into another crystal's structure, and relaxing or resizing it with learned potentials"}, "ground_state": {"method": "r²SCAN", "program": "dft", "energy_above_hull_meV_per_atom": 57, "magnetic_order": "none"}, "notes_on_the_results": {"notes": ["Of the 7.75 that the ions add to the mean permittivity, 0.86 comes from the vibration at 266 cm⁻¹ (kinetic energy 54% O and 36% Mg) and 0.79 from that at 323 cm⁻¹ (53% O, 35% Mg and 13% Ta). The lowest vibration that adds 0.1 or more is at 138 cm⁻¹ (69% O and 24% Mg), and adds 0.23. The polar vibrations' mean frequency, weighted by what each adds and taken over inverse squares, is 279 cm⁻¹. That leaves out those under 138 cm⁻¹, which together add only 0.07.", "The lowest optical vibration's kinetic energy is 70% Ta, 17% O and 14% Mg, and the highest one's 97% O.", "The structure's symmetry forbids piezoelectricity."]}, "run_times": {"this_property": ["r²SCAN DFPT Γ-point phonons, permittivity and Born charges with their ground state (26 atoms, 32 k-points, further k-points of its own for the field's response): 58 s on 16 vCPUs (AMD EPYC)."]}}